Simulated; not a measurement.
{"formula": "AgAl2OCl5", "space_group": "Pbca", "property": "effective masses", "method": {"name": "r²SCAN without spin–orbit coupling or phonons, as the bare bands' conductivity masses, averaged over each edge's carriers at 300 K", "program": "The DFT code and BoltzTraP2 26.3.1", "known_error": "We have no test on bands as narrow as its holes', whose masses depend strongly on the functional, and whose real carriers often hop as small polarons, while in our tests the electrons' masses of 12 semiconductors were 8% off HSE06's."}, "notes": ["A carrier's mass is the harmonic mean over directions.", "The distance to the next band is the least at one k-point, among the states within 0.1 eV of the edge.", "Values are capped at 50 mₑ. A heavier mass is only rough, and the interpolation's noise can make it far too light.", "The remaining notes are on the crystal's structure and ground state.", "r²SCAN puts Cu's and Ag's filled d levels too high, so such a compound's gap is typically 1 to 2 eV too narrow, and can close."], "structure": {"cell": {"a": 11.295, "b": 12.349, "c": 13.056}, "sites": [["Ag", "8c", 0.0203, 0.154, 0.1938], ["Al", "8c", 0.0156, 0.6056, 0.0011], ["Al", "8c", 0.2085, 0.0401, 0.6368], ["O", "8c", 0.0882, 0.0111, 0.5544], ["Cl", "8c", 0.0568, 0.2116, 0.3869], ["Cl", "8c", 0.1178, 0.6883, 0.8893], ["Cl", "8c", 0.1295, 0.0181, 0.0711], ["Cl", "8c", 0.1781, 0.5327, 0.2834], ["Cl", "8c", 0.2164, 0.2131, 0.6454]], "relaxed_in": "r²SCAN", "starting_structure": "a measured one from the Crystallography Open Database"}, "values": {"electron_mass_mₑ": 0.51, "electron_masses_by_direction_mₑ": {"along b": 0.5, "along a": 0.51, "along c": 0.52}, "electron_density_of_states_mass_mₑ": 0.5, "effective_density_of_conduction_states_at_300_K_per_cm3": 8.9e+18, "conduction_bottom_at": "Γ", "distance_to_the_next_conduction_band_eV": 0.64, "hole_mass_mₑ": 4.9, "hole_masses_by_direction_mₑ": {"along b": 2.5, "along a": 4.9, "along c": "over 50"}, "hole_density_of_states_mass_mₑ": 7.0, "effective_density_of_valence_states_at_300_K_per_cm3": 4.6e+20, "valence_top_at": "Γ", "distance_to_the_next_valence_band_eV": 0.0}, "ground_state": {"method": "r²SCAN", "program": "dft", "energy_above_hull_meV_per_atom": 4, "magnetic_order": "none"}, "notes_on_the_results": {"notes": ["Holes, whose edge lies at Γ: 2.46 mₑ along b, 4.90 along a and 170 along c, with a harmonic mean of 4.86. Their density-of-states mass, with all bands and valleys, is 6.98 mₑ. Two bands meet at the edge, to within 5 meV."]}, "run_times": {"this_property": ["r²SCAN single point with band energies, 9 runs (72 atoms, 8 k-points): from 20 s (bands at 1 k-point) to 8.8 min (bands at 78 k-points) on 16 vCPUs (Intel Xeon), summing to 47 min.", "BoltzTraP2, band interpolation and Boltzmann transport (72 atoms, 10 bands, 285 irreducible k-points): 3 s on 4 vCPUs (Intel Xeon).", "Together these used 12 vCPU-hours."]}}